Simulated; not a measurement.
{"formula": "Hf4VSn3", "space_group": "I4/mcm", "property": "electric field gradients and quadrupole couplings", "method": {"name": "r²SCAN", "program": "dft", "known_error": "In our tests on 74 crystals, none a known magnet or with a U, 83 quadrupole couplings lay typically 10% from the measured ones, but small ones can be far off, and in four salts with nearly degenerate d orbitals Fe's Mössbauer splittings were mostly 1.6 to 3 times too large."}, "notes": ["The gradients are for atoms at rest. Vzz is the tensor's principal value of largest size. A coupling is the size of eQVzz/h, for the isotope's tabulated quadrupole moment Q (Stone, IAEA, INDC(NDS)-0833, 2021). A site's number counts its element's sites in the structure's order.", "Spin–orbit coupling is left out, which can move the gradients at and beside Hf and Sn. In our tests it moved some heavy elements' by next to nothing, and Bi's in Bi₂Se₃ by over half.", "The gradients are those of the magnetic state, whose order, uneven filling of the orbitals or slight distortion can give a site a gradient or an asymmetry that the structure's symmetry forbids. Where it makes a site's atoms differ, the largest is given. An NQR line leaves out the hyperfine field of that order, which would split it.", "The remaining notes are on the crystal's structure and ground state.", "r²SCAN can give a metal moments that are too large, or that the real one lacks, and can choose the wrong order."], "caution": "Some of these results are doubtful; see the notes after them.", "structure": {"cell": {"a": 10.99, "c": 5.514}, "sites": [["Hf", "16k", 0.0803, 0.2237, 0], ["V", "4b", 0, 0.5, 0.25], ["Sn", "4a", 0, 0, 0.25], ["Sn", "8h", 0.1575, 0.6575, 0]], "relaxed_in": "r²SCAN", "starting_structure": "a calculated one from the Alexandria database"}, "values": {"sites": {"Hf": {"Vzz_1e21_V_per_m2": -4.92, "asymmetry": 0.03, "isotope": "177Hf", "quadrupole_coupling_size_MHz": 401, "highest_NQR_line_MHz": 85.9}, "V": {"Vzz_1e21_V_per_m2": -3.55, "asymmetry": 0.0, "Vzz_axis": "along c (towards a neighbouring V)", "isotope": "51V", "quadrupole_coupling_size_MHz": 4.47, "highest_NQR_line_MHz": 0.958}, "Sn1": {"Vzz_1e21_V_per_m2": 13.3, "asymmetry": 0.0}, "Sn2": {"Vzz_1e21_V_per_m2": 9.28, "asymmetry": 0.23}}}, "ground_state": {"method": "r²SCAN", "program": "dft", "energy_above_hull_meV_per_atom": 56, "magnetic_order": "antiferromagnetic"}, "notes_on_the_results": {"notes": ["By Löwdin's projections, V's d orbitals hold 3.87 electrons, and dxy + dx²−y² − (dxz + dyz)/2 − dz² is −0.17, with z along the axis of Vzz. These counts move charge from anions to cations, so they compare only between sites with like neighbours, and to about 0.03 electron. A positive imbalance makes Vzz more positive, but uneven p orbitals, which aren't counted, often outweigh it.", "At Hf, Sn1 and Sn2, a coarser mesh of k-points may change the gradient by up to a quarter, or by 0.04 × 10²¹ V/m² where it is small."]}, "run_times": {"this_property": ["r²SCAN single point with electric field gradients, 2 runs (16 atoms, spin-polarised): 2.5 min (320 k-points) and 3.3 min (648 k-points) on 16 vCPUs (Intel Xeon).", "r²SCAN single point (16 atoms, 320 k-points, spin-polarised): 3.2 min on 16 vCPUs (Intel Xeon).", "Together these used 2.4 vCPU-hours."]}}